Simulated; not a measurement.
{"formula": "CsSrZnCl5", "space_group": "C2/c", "property": "spin–orbit splittings at the band edges", "method": {"name": "r²SCAN with spin–orbit coupling", "program": "dft", "known_error": "In our tests on 11 semiconductors with no atom heavier than tellurium, r²SCAN's split-off energies were typically 5% under the measured ones (in Carrier and Wei, arXiv:cond-mat/0403409), while its gaps are usually too narrow, and its spin splittings have had only one test against measurement (Sakano et al., arXiv:1205.3005)."}, "notes": ["The bands, and so the gap, were made self-consistent with spin–orbit coupling, with no atom moved.", "The crystal has an inversion, which with time reversal keeps every level twofold, so no band's spins are split.", "The remaining notes are on the crystal's structure and ground state.", "The gap of a halide in r²SCAN+rVV10 is typically 25 to 35% too narrow, by our tests."], "structure": {"cell": {"a": 9.249, "b": 12.587, "c": 9.915, "beta": 113.96}, "sites": [["Cs", "4e", 0, 0.3541, 0.25], ["Sr", "4a", 0, 0, 0], ["Zn", "4e", 0, 0.6888, 0.25], ["Cl", "4e", 0, 0.0942, 0.25], ["Cl", "8f", 0.1105, 0.2109, 0.6267], ["Cl", "8f", 0.1783, 0.4156, 0.9301]], "relaxed_in": "r²SCAN+rVV10", "starting_structure": "a calculated one from the Alexandria database"}, "values": {"r²SCAN_gap_without_the_coupling_eV": 5.38, "r²SCAN_gap_with_the_coupling_eV": 5.35, "valence_top_at": "Γ", "conduction_bottom_at": "Γ", "valence_spin_splitting_meV": 0, "valence_spin_splitting_coefficient_α_eV_Å": 0, "conduction_spin_splitting_meV": 0, "conduction_spin_splitting_coefficient_α_eV_Å": 0}, "ground_state": {"method": "r²SCAN+rVV10", "program": "dft", "energy_above_hull_meV_per_atom": 69, "magnetic_order": "none"}, "notes_on_the_results": {"notes": ["Without the coupling, neither edge is a threefold level that lies clear of the other bands, so no split-off energy is given."]}, "run_times": {"this_property": ["r²SCAN single point (16 atoms, 3×3×3 k-mesh): 18 s on 4 vCPUs (Intel Xeon).", "r²SCAN single point (16 atoms, 84 k-points): 14 s on 16 vCPUs (Intel Xeon).", "r²SCAN single point with band energies (16 atoms, 3×3×3 k-mesh, bands at 51 k-points): 15 s on 16 vCPUs (Intel Xeon).", "r²SCAN single point with band energies (16 atoms, 3×3×3 k-mesh, bands at 5 k-points): 30 s on 4 vCPUs (Intel Xeon).", "r²SCAN+SOC single point with band energies (16 atoms, 3×3×3 k-mesh, with a search for the band edges over many further k-points): 35 s on 16 vCPUs (Intel Xeon).", "Together these used 20 vCPU-minutes."]}}